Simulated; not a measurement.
{"material": "Ge/In₀.₂₅Al₀.₇₅As on Ge(110)", "family": "junctions between semiconductors of different families", "design": {"substrate": "Ge", "face": "110", "first": "Ge", "second": "In0.25Al0.75As"}, "junction": "Ge/In₀.₂₅Al₀.₇₅As on Ge(110)", "substrate": "Ge", "face": "110", "method": "VASP. Each layer is strained to the substrate's lattice and relaxed in r²SCAN+rVV10. Its band edges are HSE06's, plus the shift that spin–orbit coupling gives the valence edge in r²SCAN. A superlattice of the two, relaxed in r²SCAN, lines them up. An alloy's conduction edge is the centre of its lowest unfolded valley. Its valence edge comes from the centre of its cell's three top levels, split again by the standard three-band formula, with its parents' calculated splitting under this strain and the cell's own strength of spin–orbit coupling.", "check_against_measurements": {"summary": "Against 14 measured junctions between families, the barrier for holes missed by 0.38 eV on average and by up to 0.75. Ten have germanium or its tin alloy as one side, six of them from one laboratory, and all ten steps came out too large in size. Only two join a III–V to a II–VI, and both came out about 0.2 eV too small. The other two, with silicon and copper chloride, came out 0.6 eV too small, and silicon-rich layers were left out of these rules after that was seen. Ten were measured on (001), where the offset depends on the interface's make-up, and all were calculated on (110). Barriers for electrons missed by 0.34 on average, their changes were no better than predicting none, and the gaps weren't scored.", "properties": {"barrier for holes": {"bar": "missed, with values 0.38 eV off on average against a bar of 0.34, though its error in a change is 0.17 where predicting no change has 0.49", "least_change_taken_as_resolved": "0.65 eV"}}, "failed": {"barrier for electrons": "an error in a change of 0.34 eV, against a bar of 0.17 and 0.33 for predicting no change"}}, "limits": "The atoms are at rest and the interfaces abrupt. Each layer is taken as coherent and uniform, whether or not it could be grown so. This method's gaps are mostly too small, by up to about 0.3 eV in cubic III–V compounds, 0.5 in cubic II–VI ones and 0.9 in ZnO, so it can close a narrow gap that is really open. Real interfaces between families mix and dope each other, which is left out. Against the centre of the top levels in cells of 256 atoms, in r²SCAN without spin–orbit coupling, an alloy's valence edge was mostly within 0.04 eV, but up to 0.12 too low in alloys of very unlike anions, whose highest, partly localised level lay up to 0.18 above it. The small cell also mixes the valleys, so the conduction edge can lie 0.3 eV above the cell's lowest level, and is then uncertain by about 0.1.", "definition": "A barrier is the step in energy that a carrier meets in passing from the first layer into the second, as the mean of the superlattice's two interfaces. For electrons it is the second layer's conduction edge less the first's, and for holes the first layer's valence edge less the second's.", "barriers_eV": {"HSE06": {"electrons": 0.014, "holes": 0.905}, "HSE06 with spin–orbit coupling": {"electrons": 0.014, "holes": 0.929}}, "alignment_as_calculated": "of type I, with both carriers in the first layer, though its smaller barrier is near enough to zero for the method's error to change the type", "first_layer": {"material": "Ge", "cell": "four atoms", "unstrained_a_by_Vegards_law_A": 5.65, "mean_strain_in_plane_percent": 0.0, "strain_along_growth_axis_percent": -0.0, "mean_tensile_stress_in_plane_GPa": -0.1, "mean_bond_lengths_A": {"Ge–Ge": 2.447}, "band_gap_eV": {"HSE06": 0.812, "HSE06 with spin–orbit coupling": 0.716}, "HSE06_valleys_above_conduction_edge_eV": {"L": [-0.0, -0.0, 0.0, 0.0], "Γ": [0.09], "Δ": [0.24, 0.24, 0.24], "X": [0.44, 0.44, 0.44]}, "r2SCAN_splitting_of_top_two_valence_bands_eV": 0.0, "structure_before_relaxing": {"cell_A": [[3.995, 0.0, 0.0], [0.0, 5.65, 0.0], [0.0, 0.0, 3.995]], "symbols": ["Ge", "Ge", "Ge", "Ge"], "positions_A": [[0.0, 0.0, 0.999], [0.0, 1.412, 2.996], [1.998, 2.825, 2.996], [1.998, 4.238, 0.999]]}, "structure_after_relaxing": {"cell_A": [[3.995, 0.0, 0.0], [0.0, 5.65, 0.0], [0.0, 0.0, 3.995]], "symbols": ["Ge", "Ge", "Ge", "Ge"], "positions_A": [[0.0, 0.0, 0.999], [0.0, 1.412, 2.996], [1.998, 2.825, 2.996], [1.998, 4.238, 0.999]]}}, "second_layer": {"material": "In0.25Al0.75As", "cell": "one special quasirandom structure of 32 atoms", "unstrained_a_by_Vegards_law_A": 5.771, "mean_strain_in_plane_percent": -2.1, "strain_along_growth_axis_percent": 1.3, "mean_tensile_stress_in_plane_GPa": -3.1, "mean_bond_lengths_A": {"Al–As": 2.441, "In–As": 2.587}, "band_gap_eV": {"HSE06": 1.73, "HSE06 with spin–orbit coupling": 1.659}, "HSE06_valleys_above_conduction_edge_eV": {"X": [0.22, 0.2, 0.0], "Δ": [0.33, 0.33, 0.12], "Γ": [0.47], "L": [0.86, 0.87, 0.54, 0.55]}, "splitting_of_top_two_valence_bands_from_its_parents_under_this_strain_eV": 0.135, "small_cells_own_highest_level_above_the_valence_edge_eV": 0.028, "structure_before_relaxing": {"cell_A": [[7.99, 0.0, 0.0], [0.0, 11.3, 0.0], [0.0, 0.0, 8.266]], "symbols": ["In", "As", "In", "As", "Al", "As", "Al", "As", "Al", "As", "In", "As", "Al", "As", "Al", "As", "Al", "As", "In", "As", "Al", "As", "Al", "As", "Al", "As", "Al", "As", "Al", "As", "Al", "As"], "positions_A": [[0.0, 0.0, 1.033], [0.0, 1.412, 3.1], [1.998, 2.825, 3.1], [1.998, 4.238, 1.033], [0.0, 0.0, 5.166], [0.0, 1.412, 7.233], [1.998, 2.825, 7.233], [1.998, 4.238, 5.166], [0.0, 5.65, 1.033], [0.0, 7.062, 3.1], [1.998, 8.475, 3.1], [1.998, 9.888, 1.033], [0.0, 5.65, 5.166], [0.0, 7.062, 7.233], [1.998, 8.475, 7.233], [1.998, 9.888, 5.166], [3.995, 0.0, 1.033], [3.995, 1.412, 3.1], [5.993, 2.825, 3.1], [5.993, 4.238, 1.033], [3.995, 0.0, 5.166], [3.995, 1.412, 7.233], [5.993, 2.825, 7.233], [5.993, 4.238, 5.166], [3.995, 5.65, 1.033], [3.995, 7.062, 3.1], [5.993, 8.475, 3.1], [5.993, 9.888, 1.033], [3.995, 5.65, 5.166], [3.995, 7.062, 7.233], [5.993, 8.475, 7.233], [5.993, 9.888, 5.166]]}, "structure_after_relaxing": {"cell_A": [[7.99, 0.0, 0.0], [0.0, 11.3, 0.0], [0.0, 0.0, 8.268]], "symbols": ["In", "As", "In", "As", "Al", "As", "Al", "As", "Al", "As", "In", "As", "Al", "As", "Al", "As", "Al", "As", "In", "As", "Al", "As", "Al", "As", "Al", "As", "Al", "As", "Al", "As", "Al", "As"], "positions_A": [[-0.024, 0.003, 0.978], [0.001, 1.309, 3.201], [2.023, 2.878, 3.114], [1.998, 4.307, 0.933], [-0.021, -0.016, 5.217], [-0.008, 1.508, 7.126], [2.019, 2.862, 7.218], [2.007, 4.333, 5.268], [-0.012, 5.689, 0.991], [-0.092, 6.959, 3.101], [2.009, 8.476, 3.123], [2.091, 9.85, 0.925], [-0.013, 5.694, 5.211], [-0.001, 7.091, 7.235], [2.01, 8.464, 7.22], [1.998, 9.935, 5.285], [4.018, -0.012, 0.987], [3.995, 1.218, 3.096], [5.968, 2.878, 3.115], [5.993, 4.286, 0.924], [4.015, -0.012, 5.21], [4.009, 1.416, 7.233], [5.975, 2.861, 7.22], [5.981, 4.312, 5.279], [4.007, 5.686, 0.986], [4.088, 6.937, 3.104], [5.98, 8.454, 3.118], [5.897, 9.758, 1.03], [4.006, 5.695, 5.206], [3.996, 7.069, 7.221], [5.98, 8.469, 7.223], [5.991, 9.842, 5.181]]}}, "superlattice_before_relaxing": {"cell_A": [[7.99, 0.0, 0.0], [0.0, 11.3, 0.0], [0.0, 0.0, 32.516]], "symbols": ["Ge", "Ge", "Ge", "Ge", "Ge", "Ge", "Ge", "Ge", "Ge", "Ge", "Ge", "Ge", "Ge", "Ge", "Ge", "Ge", "Ge", "Ge", "Ge", "Ge", "Ge", "Ge", "Ge", "Ge", "Ge", "Ge", "Ge", "Ge", "Ge", "Ge", "Ge", "Ge", "Ge", "Ge", "Ge", "Ge", "Ge", "Ge", "Ge", "Ge", "Ge", "Ge", "Ge", "Ge", "Ge", "Ge", "Ge", "Ge", "Ge", "Ge", "Ge", "Ge", "Ge", "Ge", "Ge", "Ge", "Ge", "Ge", "Ge", "Ge", "Ge", "Ge", "Ge", "Ge", "In", "As", "In", "As", "Al", "As", "Al", "As", "Al", "As", "In", "As", "Al", "As", "Al", "As", "Al", "As", "In", "As", "Al", "As", "Al", "As", "Al", "As", "Al", "As", "Al", "As", "Al", "As", "In", "As", "In", "As", "Al", "As", "Al", "As", "Al", "As", "In", "As", "Al", "As", "Al", "As", "Al", "As", "In", "As", "Al", "As", "Al", "As", "Al", "As", "Al", "As", "Al", "As", "Al", "As"], "positions_A": [[7.99, 0.0, 0.999], [7.99, 1.412, 2.996], [1.998, 2.825, 2.996], [1.998, 4.238, 0.999], [7.99, 0.0, 4.994], [7.99, 1.412, 6.992], [1.998, 2.825, 6.992], [1.998, 4.238, 4.994], [7.99, 0.0, 8.989], [7.99, 1.412, 10.987], [1.998, 2.825, 10.987], [1.998, 4.238, 8.989], [7.99, 0.0, 12.984], [7.99, 1.412, 14.982], [1.998, 2.825, 14.982], [1.998, 4.238, 12.984], [7.99, 5.65, 0.999], [7.99, 7.062, 2.996], [1.998, 8.475, 2.996], [1.998, 9.888, 0.999], [7.99, 5.65, 4.994], [7.99, 7.062, 6.992], [1.998, 8.475, 6.992], [1.998, 9.888, 4.994], [7.99, 5.65, 8.989], [7.99, 7.062, 10.987], [1.998, 8.475, 10.987], [1.998, 9.888, 8.989], [7.99, 5.65, 12.984], [7.99, 7.062, 14.982], [1.998, 8.475, 14.982], [1.998, 9.888, 12.984], [3.995, 0.0, 0.999], [3.995, 1.412, 2.996], [5.993, 2.825, 2.996], [5.993, 4.238, 0.999], [3.995, 0.0, 4.994], [3.995, 1.412, 6.992], [5.993, 2.825, 6.992], [5.993, 4.238, 4.994], [3.995, 0.0, 8.989], [3.995, 1.412, 10.987], [5.993, 2.825, 10.987], [5.993, 4.238, 8.989], [3.995, 0.0, 12.984], [3.995, 1.412, 14.982], [5.993, 2.825, 14.982], [5.993, 4.238, 12.984], [3.995, 5.65, 0.999], [3.995, 7.062, 2.996], [5.993, 8.475, 2.996], [5.993, 9.888, 0.999], [3.995, 5.65, 4.994], [3.995, 7.062, 6.992], [5.993, 8.475, 6.992], [5.993, 9.888, 4.994], [3.995, 5.65, 8.989], [3.995, 7.062, 10.987], [5.993, 8.475, 10.987], [5.993, 9.888, 8.989], [3.995, 5.65, 12.984], [3.995, 7.062, 14.982], [5.993, 8.475, 14.982], [5.993, 9.888, 12.984], [7.966, 0.003, 16.959], [0.001, 1.309, 19.182], [2.023, 2.878, 19.094], [1.998, 4.307, 16.913], [7.969, 11.284, 21.198], [7.982, 1.508, 23.107], [2.019, 2.862, 23.199], [2.007, 4.333, 21.249], [7.979, 5.689, 16.971], [7.899, 6.959, 19.082], [2.009, 8.476, 19.104], [2.091, 9.85, 16.906], [7.977, 5.694, 21.191], [7.989, 7.091, 23.215], [2.01, 8.464, 23.2], [1.998, 9.935, 21.266], [4.018, 11.288, 16.968], [3.995, 1.218, 19.077], [5.968, 2.878, 19.096], [5.993, 4.286, 16.904], [4.015, 11.288, 21.191], [4.009, 1.416, 23.214], [5.975, 2.861, 23.2], [5.981, 4.312, 21.26], [4.007, 5.686, 16.967], [4.088, 6.937, 19.085], [5.98, 8.454, 19.099], [5.897, 9.758, 17.01], [4.006, 5.695, 21.187], [3.996, 7.069, 23.202], [5.98, 8.469, 23.203], [5.991, 9.842, 21.161], [7.966, 0.003, 25.227], [0.001, 1.309, 27.449], [2.023, 2.878, 27.362], [1.998, 4.307, 25.181], [7.969, 11.284, 29.465], [7.982, 1.508, 31.374], [2.019, 2.862, 31.466], [2.007, 4.333, 29.516], [7.979, 5.689, 25.239], [7.899, 6.959, 27.349], [2.009, 8.476, 27.371], [2.091, 9.85, 25.173], [7.977, 5.694, 29.459], [7.989, 7.091, 31.483], [2.01, 8.464, 31.468], [1.998, 9.935, 29.533], [4.018, 11.288, 25.235], [3.995, 1.218, 27.345], [5.968, 2.878, 27.363], [5.993, 4.286, 25.172], [4.015, 11.288, 29.458], [4.009, 1.416, 31.481], [5.975, 2.861, 31.468], [5.981, 4.312, 29.528], [4.007, 5.686, 25.234], [4.088, 6.937, 27.353], [5.98, 8.454, 27.366], [5.897, 9.758, 25.278], [4.006, 5.695, 29.454], [3.996, 7.069, 31.469], [5.98, 8.469, 31.471], [5.991, 9.842, 29.429]]}, "superlattice_after_relaxing": {"cell_A": [[7.99, 0.0, 0.0], [0.0, 11.3, 0.0], [0.0, 0.0, 32.516]], "symbols": ["Ge", "Ge", "Ge", "Ge", "Ge", "Ge", "Ge", "Ge", "Ge", "Ge", "Ge", "Ge", "Ge", "Ge", "Ge", "Ge", "Ge", "Ge", "Ge", "Ge", "Ge", "Ge", "Ge", "Ge", "Ge", "Ge", "Ge", "Ge", "Ge", "Ge", "Ge", "Ge", "Ge", "Ge", "Ge", "Ge", "Ge", "Ge", "Ge", "Ge", "Ge", "Ge", "Ge", "Ge", "Ge", "Ge", "Ge", "Ge", "Ge", "Ge", "Ge", "Ge", "Ge", "Ge", "Ge", "Ge", "Ge", "Ge", "Ge", "Ge", "Ge", "Ge", "Ge", "Ge", "In", "As", "In", "As", "Al", "As", "Al", "As", "Al", "As", "In", "As", "Al", "As", "Al", "As", "Al", "As", "In", "As", "Al", "As", "Al", "As", "Al", "As", "Al", "As", "Al", "As", "Al", "As", "In", "As", "In", "As", "Al", "As", "Al", "As", "Al", "As", "In", "As", "Al", "As", "Al", "As", "Al", "As", "In", "As", "Al", "As", "Al", "As", "Al", "As", "Al", "As", "Al", "As", "Al", "As"], "positions_A": [[7.991, 0.04, 1.029], [7.99, 1.53, 2.97], [1.999, 2.94, 2.983], [1.999, 4.262, 0.935], [7.99, 0.098, 4.957], [7.99, 1.514, 6.953], [1.999, 2.927, 6.977], [1.999, 4.339, 4.983], [7.99, 0.1, 8.945], [7.991, 1.507, 10.938], [1.997, 2.92, 10.971], [1.999, 4.34, 8.976], [7.993, 0.118, 12.945], [7.982, 1.548, 14.916], [2.026, 2.891, 14.917], [2.008, 4.353, 12.956], [7.993, 5.678, 1.007], [7.993, 7.171, 2.957], [1.999, 8.587, 2.986], [1.996, 9.933, 0.955], [7.991, 5.752, 4.959], [7.991, 7.162, 6.964], [1.999, 8.574, 6.978], [1.998, 9.985, 4.985], [7.991, 5.754, 8.969], [7.993, 7.167, 10.972], [1.996, 8.588, 10.969], [1.997, 9.991, 8.968], [7.995, 5.762, 12.977], [7.993, 7.106, 15.021], [2.011, 8.485, 14.881], [2.002, 10.007, 12.966], [3.995, 0.039, 1.005], [3.996, 1.527, 2.96], [5.993, 2.941, 2.99], [5.992, 4.272, 0.952], [3.997, 0.098, 4.956], [3.997, 1.511, 6.962], [5.993, 2.927, 6.977], [5.993, 4.34, 4.986], [3.997, 0.1, 8.965], [3.997, 1.511, 10.968], [5.996, 2.922, 10.964], [5.993, 4.34, 8.972], [3.995, 0.124, 12.986], [4.009, 1.451, 15.046], [5.967, 2.901, 14.879], [5.985, 4.369, 12.935], [3.993, 5.678, 1.015], [3.994, 7.172, 2.961], [5.993, 8.585, 2.964], [5.995, 9.935, 0.925], [3.996, 5.752, 4.959], [3.996, 7.162, 6.96], [5.993, 8.575, 6.978], [5.994, 9.982, 4.974], [3.997, 5.756, 8.962], [3.994, 7.181, 10.953], [5.997, 8.586, 10.994], [5.995, 9.987, 8.98], [3.993, 5.768, 12.939], [3.995, 7.079, 14.99], [5.981, 8.485, 14.932], [5.991, 10.009, 13.002], [7.953, -0.017, 16.959], [0.001, 1.201, 19.234], [2.019, 2.77, 19.118], [1.998, 4.258, 16.962], [7.97, 11.181, 21.245], [7.981, 1.402, 23.154], [2.016, 2.757, 23.219], [2.007, 4.228, 21.273], [7.978, 5.648, 17.01], [7.899, 6.858, 19.144], [2.007, 8.379, 19.111], [2.076, 9.8, 16.926], [7.976, 5.585, 21.237], [7.988, 6.992, 23.245], [2.008, 8.363, 23.219], [1.997, 9.83, 21.283], [4.023, 11.229, 17.005], [3.993, 1.113, 19.135], [5.97, 2.768, 19.11], [5.993, 4.233, 16.934], [4.012, 11.184, 21.236], [4.007, 1.317, 23.244], [5.975, 2.756, 23.219], [5.979, 4.207, 21.278], [4.008, 5.647, 16.999], [4.085, 6.837, 19.144], [5.98, 8.344, 19.137], [5.907, 9.696, 17.07], [4.004, 5.59, 21.234], [3.995, 6.972, 23.239], [5.98, 8.367, 23.221], [5.99, 9.744, 21.188], [7.964, -0.09, 25.282], [0.001, 1.226, 27.505], [2.025, 2.791, 27.371], [1.997, 4.207, 25.189], [7.968, 11.169, 29.501], [7.984, 1.354, 31.464], [1.998, 2.778, 31.484], [2.002, 4.238, 29.527], [7.978, 5.584, 25.255], [7.897, 6.856, 27.355], [2.011, 8.367, 27.374], [2.088, 9.753, 25.188], [7.975, 5.592, 29.46], [7.989, 7.032, 31.459], [1.996, 8.442, 31.523], [1.999, 9.828, 29.528], [4.015, 11.187, 25.254], [3.994, 1.129, 27.352], [5.966, 2.789, 27.379], [5.992, 4.186, 25.184], [4.015, 11.175, 29.443], [4.002, 1.356, 31.425], [5.993, 2.778, 31.519], [5.987, 4.206, 29.555], [4.006, 5.581, 25.259], [4.088, 6.824, 27.379], [5.977, 8.342, 27.351], [5.896, 9.662, 25.284], [4.009, 5.596, 29.491], [3.997, 7.042, 31.477], [5.995, 8.451, 31.473], [5.991, 9.736, 29.386]]}, "run_times": ["r²SCAN+rVV10 relaxation of a strained layer in VASP, 2 runs (4 to 32 atoms): 65 to 1,072 s each on 16 vCPUs (AMD EPYC, Intel Xeon).", "r²SCAN and HSE06 levels of a strained layer in VASP, 2 runs (4 to 32 atoms): 246 to 846 s each on 16 vCPUs (AMD EPYC, Intel Xeon).", "r²SCAN levels of a strained layer, without and with spin–orbit coupling, in VASP, 2 runs (4 to 32 atoms): 62 to 448 s each on 16 vCPUs (AMD EPYC, Intel Xeon).", "r²SCAN relaxation of the superlattice in VASP (128 atoms): 2,980 s on 60 vCPUs (AMD EPYC)."]}